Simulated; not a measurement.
{"formula": "Ag3CrO4F", "space_group": "P-43m", "property": "spin–orbit splittings at the band edges", "method": {"name": "r²SCAN with spin–orbit coupling", "program": "dft", "known_error": "In our tests on 11 semiconductors with no atom heavier than tellurium, r²SCAN's split-off energies were typically 5% under the measured ones (in Carrier and Wei, arXiv:cond-mat/0403409), while its gaps are usually too narrow, and its spin splittings have had only one test against measurement (Sakano et al., arXiv:1205.3005)."}, "notes": ["The bands, and so the gap, were made self-consistent with spin–orbit coupling, with no atom moved.", "The remaining notes are on the crystal's structure and ground state.", "The gap in r²SCAN is typically 20 to 30% too narrow, by our tests."], "caution": "Some of these results are doubtful; see the notes after them.", "structure": {"cell": {"a": 5.033}, "sites": [["Ag", "3c", 0, 0.5, 0.5], ["Cr", "1a", 0, 0, 0], ["O", "4e", 0.1896, 0.1896, 0.1896], ["F", "1b", 0.5, 0.5, 0.5]], "relaxed_in": "r²SCAN", "starting_structure": "a calculated one, made by putting other elements into a structure from the Materials Project or the Crystallography Open Database and relaxing it with the learned potential PET-OMat"}, "values": {"r²SCAN_gap_without_the_coupling_eV": 1.45, "r²SCAN_gap_with_the_coupling_eV": 1.43, "valence_top_at": "M", "conduction_bottom_at": "Γ", "valence_spin_splitting_meV": 0, "valence_spin_splitting_coefficient_α_eV_Å": 0.05, "conduction_spin_splitting_meV": 0}, "ground_state": {"method": "r²SCAN", "program": "dft", "energy_above_hull_meV_per_atom": 12, "magnetic_order": "none"}, "notes_on_the_results": {"notes": ["r²SCAN's gap with the coupling, 1.43 eV, is well under HSE06's with spin–orbit coupling, 2.45, which can make the spin splittings many times too large.", "Without the coupling, neither edge is a threefold level that lies clear of the other bands, so no split-off energy is given.", "Spins at the valence edge: the band's two branches lie within 1 meV of each other. Near M they part by 2αk, with a linear coefficient α of 0.05 eV Å across [0 0 1] and next to nothing along it. The spins turn the opposite way to k as k goes round the point, in Dresselhaus's pattern. Their component along any one axis makes up at most 50% of their squared length, with each direction of k weighted by its splitting squared. The points that are equivalent to it, or nearly, have other axes, and over them all the share is 33%. Rashba's pattern makes up 0% of the spins' squared length, with the same weights.", "Spins at the conduction edge: the band's two branches lie within 1 meV of each other. At Γ the level is fourfold, or nearly, so no one linear coefficient describes it."]}, "run_times": {"this_property": ["r²SCAN+SOC single point with band energies (9 atoms, 5×5×5 k-mesh, with a search for the band edges over many further k-points): 12 s on 16 vCPUs (AMD EPYC)."]}}